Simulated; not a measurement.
{"formula": "CuZnSb2", "space_group": "P-3m1", "property": "Mössbauer parameters", "of": {"nucleus": "121Sb"}, "method": {"name": "r²SCAN", "program": "dft", "known_error": "In our tests its isomer shifts missed 16 measured ones by 0.5 mm/s on average, and its quadrupole couplings missed 83 measured ones of various elements, three of them Sb's, by 10% in the median."}, "notes": ["The parameters are for atoms at rest. Velocities are for the γ ray of 37.13 keV. The coupling is eQVzz, for the ground level's tabulated quadrupole moment Q of −543 mb (Stone, IAEA, INDC(NDS)-0833, 2021).", "The isomer shift is against InSb, from the density at the nucleus by a straight line that is fitted to the measured shifts of 16 sites. In our tests that line put InSb itself at +0.47 mm/s, and not at zero. How well it ranks similar crystals hasn't been tested.", "Spin–orbit coupling is left out, which can move the gradients at and beside Sb. In our tests it moved some heavy elements' by next to nothing, and Bi's in Bi₂Se₃ by over half."], "caution": "Some of these results are doubtful; see the notes after them.", "values": {"sites": {"Sb": {"isomer_shift_mm_per_s": -2.1, "quadrupole_coupling_mm_per_s": -1.99, "Vzz_1e21_V_per_m2": 4.53, "asymmetry": 0, "Vzz_axis": "along c"}}}, "structure": {"cell": {"a": 4.294, "c": 5.189}, "sites": [["Cu", "1a", 0, 0, 0], ["Zn", "1b", 0, 0, 0.5], ["Sb", "2d", "1/3", "2/3", 0.2319]], "relaxed_in": "r²SCAN", "starting_structure": "a calculated one from the Alexandria database"}, "ground_state": {"method": "r²SCAN", "program": "dft", "energy_above_hull_meV_per_atom": 139, "magnetic_order": "none"}, "notes_on_the_results": {"notes": ["At Sb, a coarser mesh of k-points changes the quadrupole coupling by 0.13 mm/s.", "By Löwdin's projections, Sb's valence shell holds 1.86 s and 3.71 p electrons, of which the p orbital along the axis of Vzz holds 1.18 electrons, and the two across it 1.26 each on average. These counts move charge from anions to cations, so they compare only between sites with like neighbours, and to about 0.03 electron. In our tests an imbalance of under 0.2 electron followed the gradient poorly. In a few test crystals an s electron was worth about −19 mm/s of shift, and a p electron +1."]}, "run_times": {"this_property": ["r²SCAN single point with electric field gradients, 2 runs (4 atoms): 9 s (5,808 k-points) and 15 s (13,122 k-points) on 16 vCPUs (AMD EPYC).", "r²SCAN single point (4 atoms, 3,159 k-points): 28 s on 4 vCPUs (Intel Xeon).", "Together these used 8.3 vCPU-minutes."]}}